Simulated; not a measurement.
{"formula": "SrCa5O6", "space_group": "C2/m", "property": "electronic permittivity and Born charges", "method": {"name": "HSE06 perturbation theory, with the ions held, on the structure from r²SCAN", "program": "dft", "known_error": "In our tests of HSE06 on 19 crystals without moments, the electronic permittivity was typically 2% from the measured one, and at worst 35% too low."}, "notes": ["The indices and the reflectance, at normal incidence, hold well below the gap and above the vibrations, and the polarisability is by Clausius and Mossotti's relation. A single permittivity is a mean over directions, and the single index and the reflectance follow from the mean electronic permittivity. The principal indices are listed lowest first, and the birefringence is their spread.", "Tensors have x along a and y in the plane of a and b, and a Born tensor is that of the atom at its site's listed position, with a row for each direction of the field. An element's sites are numbered in the structure's order.", "The structure's stability wasn't tested in HSE06.", "The remaining notes are on the crystal's structure and ground state.", "The gap in r²SCAN is typically 20 to 30% too narrow, by our tests."], "values": {"electronic_permittivity": 3.35, "refractive_index": 1.83, "principal_refractive_indices": [1.83, 1.831, 1.831], "birefringence": 0.001, "reflectance_below_the_gap": 0.086, "electronic_polarisability_Å3_per_formula_unit": 18.1, "electronic_permittivity_tensor": [[3.35, 0, 0], [0, 3.35, 0], [0, 0, 3.35]], "born_charges_e": [{"site": "Sr", "mean": 2.43, "tensor": [[2.44, 0, 0.01], [0, 2.46, 0], [0, 0, 2.39]]}, {"site": "Ca1", "mean": 2.31, "tensor": [[2.3, 0, -0.06], [0, 2.31, 0], [-0.06, 0, 2.3]]}, {"site": "Ca2", "mean": 2.29, "tensor": [[2.29, 0, 0], [0, 2.28, 0], [0, 0, 2.32]]}, {"site": "Ca3", "mean": 2.31, "tensor": [[2.31, 0, 0.03], [0, 2.3, 0], [0.03, 0, 2.31]]}, {"site": "O1", "mean": -2.33, "tensor": [[-2.37, 0, 0.05], [0, -2.29, 0], [0.05, 0, -2.33]]}, {"site": "O2", "mean": -2.32, "tensor": [[-2.3, -0.04, -0.03], [-0.03, -2.34, -0.05], [-0.03, -0.05, -2.32]]}]}, "structure": {"cell": {"a": 5.954, "b": 10.314, "c": 5.949, "beta": 109.48}, "sites": [["Sr", "2a", 0, 0, 0], ["Ca", "2d", 0, 0.5, 0.5], ["Ca", "4g", 0, 0.3334, 0], ["Ca", "4h", 0, 0.1683, 0.5], ["O", "4i", 0.2582, 0, 0.7435], ["O", "8j", 0.2433, 0.3281, 0.7462]], "relaxed_in": "r²SCAN", "starting_structure": "a calculated one from the Alexandria database"}, "ground_state": {"method": "r²SCAN", "program": "dft", "energy_above_hull_meV_per_atom": 19, "magnetic_order": "none"}, "run_times": {"this_property": ["HSE06 single point (12 atoms, 20 k-points): 7 s on 16 vCPUs (AMD EPYC).", "HSE06 DFPT permittivity and Born charges with their ground state, 2 runs (12 atoms): 3.6 min (20 k-points) and 6.8 min (4×4×4 k-mesh) on 16 vCPUs (AMD EPYC).", "Together these used 2.8 vCPU-hours."]}}